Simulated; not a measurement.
{"formula": "SrIr2GeSi", "space_group": "I4mm", "property": "relaxed structure and formation energy", "method": {"name": "r²SCAN", "program": "our DFT code", "known_error": "On alloys and other crystals with few anions or none in our tests, it missed measured formation enthalpies by 0.05 eV per atom and volumes by 1.5% on average. Its competing phases and elements may have used one too. Put on one zero, their energies agreed within 0.13 meV per atom in nine of ten, but about one magnetic run in fifty ended in another state."}, "notes": ["A learned potential took the relaxation's first steps, and DFT finished it. No distortion of lower symmetry was looked for, except any that an order of spins or orbitals brings, so the crystal may be unstable against one.", "The values with spin–orbit coupling rest on a further run, with no atom moved. All the others leave it out. In our tests on six compounds, our DFT code and VASP differed by 0.01 eV per atom on average in the coupling's effect on the formation energy.", "The hull is built from a list of measured and predicted phases of these elements, in the same method. Most of those were relaxed by a learned potential and then loosely by DFT, which in a few left the potential's cell as it was.", "In our tests the cohesive energies of 22 transition metals missed by 0.4 eV per atom on average, and a compound carries its elements' errors in proportion.", "The states at the Fermi level are averaged over about 0.1 eV.", "Our list of phases has no other structure of this formula, so none was compared."], "structure": {"cell": {"a": 4.16, "c": 10.642}, "sites": [["Sr", "2a", 0, 0, 0], ["Ir", "4b", 0, 0.5, 0.2458], ["Ge", "2a", 0, 0, 0.3731], ["Si", "2a", 0, 0, 0.6381]], "relaxed_in": "r²SCAN", "before_relaxation": {"source": "a calculated one from the Open Quantum Materials Database", "space_group": "I4mm", "cell": {"a": 4.191, "c": 10.61}, "sites": [["Sr", "2a", 0, 0, 0], ["Ir", "4b", 0, 0.5, 0.2449], ["Ge", "2a", 0, 0, 0.3744], ["Si", "2a", 0, 0, 0.6347]]}}, "values": {"formation_energy_eV_per_atom": -0.848, "energy_above_hull_meV_per_atom": 0, "cohesive_energy_eV_per_atom": 5.77, "band_gap_eV": 0.0, "states_at_fermi_level_per_eV_per_atom": 0.24, "unenhanced_sommerfeld_coefficient_mJ_per_K2_per_mol_of_atoms": 0.56, "density_g_per_cm3": 10.33, "volume_Å3_per_atom": 18.42, "magnetic_order": "none", "formation_energy_with_spin_orbit_eV_per_atom": -0.827, "band_gap_with_spin_orbit_eV": 0.0, "states_at_fermi_level_with_spin_orbit_per_eV_per_atom": 0.24, "dimensions_of_bonding": 3, "is_polar": true, "nearest_neighbours_Å": {"Ir–Si": 2.37, "Ir–Ge": 2.48, "Sr–Ge": 3.24}, "neighbours": {"Sr": "4 Ge at 3.24 Å, 4 Si at 3.29 Å and 8 Ir (4 at 3.34 and 4 at 3.41 Å) [1 more Si at 3.85 Å]", "Ir": "2 Si at 2.37 Å, 2 Ge at 2.48 Å, 4 Ir at 2.94 Å and 4 Sr (2 at 3.34 and 2 at 3.41 Å)", "Ge": "4 Ir at 2.48 Å, 1 Si at 2.82 Å and 4 Sr at 3.24 Å", "Si": "4 Ir at 2.37 Å, 1 Ge at 2.82 Å and 4 Sr at 3.29 Å [1 more Sr at 3.85 Å]"}, "lowest_mixture_of_other_formulas": [{"formula": "SrIr2Ge2", "space_group": "I4/mmm", "share_of_atoms": 0.5, "formation_energy_eV_per_atom": -0.721, "structure_is_from": "the Materials Project"}, {"formula": "SrIr2Si2", "space_group": "I4/mmm", "share_of_atoms": 0.5, "formation_energy_eV_per_atom": -0.959, "structure_is_by_analogy": true}], "energy_above_that_mixture_meV_per_atom": -8}, "repeats": [{"of": "relaxation and ground state", "report": ["VASP relaxed SrIr₂GeSi again in r²SCAN, from our DFT code's structure but with its own starting spins, with VASP's own PAW files and energies of the elements. Our DFT code's values are in brackets.", "It has space group I4mm, with a = 4.160 Å (4.160 Å), c = 10.653 Å (10.642 Å), and no atom shifted by more than 0.003 Å within the cell.", "Formation energy: −0.848 eV per atom (−0.848).", "Volume: 18.44 Å³ per atom (18.42).", "Gap: 0.00 eV (0.00)."], "run_times": {"this_calculation": ["The learned potential PET-OMat, finite-difference Hessian to precondition DFT's relaxation (5 atoms): 8 s on 4 vCPUs (AMD EPYC)."]}}], "notes_on_the_results": {"notes": ["The formation energy is relative to fcc Sr (ferromagnetic in r²SCAN, unlike the real metal; the moments lower it by about 8 meV per atom), fcc Ir, diamond Ge and diamond Si.", "The relaxed crystal is itself among the listed phases, one from OQMD.", "No lower state came from starting with parallel spins."]}, "run_times": {"relaxation_and_ground_state": ["The learned potential PET-MAD, first guess at the structure, which DFT may not use (5 atoms): 11 s on 4 vCPUs (AMD EPYC).", "Our DFT code, r²SCAN single point, 5 runs (5 atoms): from 10 s (128 k-points, spin-polarised) to 16 s (972 k-points) on 4 vCPUs (AMD EPYC), summing to 62 s.", "Our DFT code, r²SCAN relaxation (5 atoms, 400 k-points, 8 steps): 20 s on 4 vCPUs (AMD EPYC).", "Our DFT code, r²SCAN single point with band energies (5 atoms, 512 k-points, bands at 210 k-points): 25 s on 4 vCPUs (AMD EPYC).", "Our DFT code, r²SCAN single point with density of states (5 atoms, 243 k-points, 1,944-point k-mesh for the density of states): 17 s on 4 vCPUs (AMD EPYC).", "Our DFT code, r²SCAN+SOC single point with density of states (5 atoms, 243 k-points, 1,944-point k-mesh for the density of states): 22 s on 16 vCPUs (AMD EPYC).", "Together these used 15 vCPU-minutes."]}}